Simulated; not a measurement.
{"formula": "Sc4SiTe3", "space_group": "I4/mmm", "property": "optical response and colour of a metal", "method": {"name": "r²SCAN", "program": "dft", "known_error": "In our tests on 21 metals, its reflectance near 633 nm missed the measured one by 4 percentage points in the median, but by 19 to 28 in copper, TiN and AuAl₂, and in an earlier test by 38 in VN."}, "notes": ["The spectrum is that of independent particles, without local fields or spin–orbit coupling. The free electrons' damping isn't calculated, but taken as 0.1 eV. The transitions between bands are smeared by 0.1 eV, and their lifetimes, which would smooth peaks and dips, are left out.", "A reflectance is a flat surface's at normal incidence, and the colour is that of its mirror reflection in daylight. They and ε are means over polarisations. The film is free-standing and has that mean ε, and the sunlight is AM1.5G. The sphere is far smaller than the wavelength, and a value for a range is a mean over photon energy.", "The lowest plasmon is taken as the first energy at which ε₁ rises through zero with an ε₂ under 2, or under 5 if that zero is sharp. The strongest peak of energy loss can lie far higher. Over 8 eV ε₁ often grazes zero, so the plasmon can be many eV wide, and another zero could have counted. Its energy hasn't been tested against measurement."], "structure": {"cell": {"a": 5.769, "c": 11.734}, "sites": [["Sc", "4c", 0, 0.5, 0], ["Sc", "4e", 0, 0, 0.2231], ["Si", "2a", 0, 0, 0], ["Te", "2b", 0, 0, 0.5], ["Te", "4d", 0, 0.5, 0.25]], "relaxed_in": "r²SCAN", "starting_structure": "a calculated one from the Alexandria database"}, "values": {"unscreened_plasma_energy_of_free_electrons_eV": 3.55, "least_unscreened_plasma_energy_over_polarisations_eV": 2.24, "polarisation_of_plasmon_and_onset": "across c", "lowest_plasmon_eV": 16.43, "interband_onset_eV": null, "reflectance_percent": {"450 nm": 37, "550 nm": 35, "633 nm": 36, "650 nm": 36}, "permittivity_at_633_nm": {"ε1": 6.4, "ε2": 9.7}, "interband_ε2": {"0.5 eV": 8.4, "0.75 eV": 14, "1 eV": 8.3, "1.25 eV": 7.3, "1.5 eV": 7.8, "2 eV": 9.6, "3 eV": 9.0, "5 eV": 7.5}, "colour_CIELAB": {"L*": 66, "a*": 1, "b*": -1, "C*": 2}, "sunlight_absorbed_by_an_opaque_piece_percent": 60, "daylight_through_a_10_nm_film_percent": 41, "width_of_hyperbolic_range_eV": 0.0, "absorption_of_a_small_sphere_in_water_um2_per_um3": {"400 to 700 nm": 15, "700 to 1350 nm": 10}, "mean_interband_ε2_from_800_to_2500_nm": 9.4}, "ground_state": {"method": "r²SCAN", "program": "dft", "energy_above_hull_meV_per_atom": 55, "magnetic_order": "none"}, "notes_on_the_results": {"notes": ["The free electrons' plasma energy is 3.55 eV (4.1 across c and 2.2 along c). The plasmon is given for light polarised across c, where the crystal conducts best. That polarisation's ε₁ first rises through zero at 1.13 eV, but with an ε₂ of 7.3 that is too damped to count as a plasmon. The lowest zero that is sharp, or has little loss, is the plasmon at 16.43 eV.", "Up to 8 eV, the mean ε₂ of the transitions between bands has local peaks of 14 at 0.7 eV, 10 at 2.7 eV, 11 at 3.9 eV and 7.9 at 6.8 eV. For light polarised across c, the ε₂ of the transitions between bands is already over 1 at 0.3 eV, the lowest energy that is looked at, so no onset is given. A clear window, in which it stays under 1 just above the plasmon, is looked for only where the plasmon lies under 5 eV.", "At 633 nm, depending on the polarisation, it reflects 34% across c and 39% along c, a contrast of 5 points.", "Between 0.5 and 5 eV, a small sphere of it in water absorbs with its most prominent peak at 1.08 eV, where its cross-section for each volume is 13 μm² per μm³ and ε is −1.1 + 7.5i for the polarisation that absorbs most. By 5 eV that cross-section has risen further, to 51. The sphere's plasmon needs ε₁ near −3.5 and a small ε₂.", "From 4.40 eV to 4.83 eV, ε₁ is negative for one polarisation and positive for another, and that is the widest of several such stretches. But to count as hyperbolic it has to be larger in size than ε₂ in both, and no such range is 0.05 eV wide. Within that stretch it comes nearest at 4.52 eV, where ε is 1.4 + 8.5i across c and −0.99 + 8.7i along c.", "The remaining notes are on the crystal's structure and ground state.", "Another structure of this formula, one from Alexandria in space group P2/c, lies 50 meV per atom below the crystal."]}, "run_times": {"this_property": ["r²SCAN single point with independent-particle optics (8 atoms, 392 k-points, 196-point k-mesh for the optics, 126 bands, k·p interpolation between the k-points): 80 s on 4 vCPUs (AMD EPYC)."]}}